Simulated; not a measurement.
{"formula": "Zr3NbC4", "space_group": "R-3m", "property": "orbital make-up of the electronic states", "method": {"name": "r²SCAN, with Löwdin's projections of the states", "program": "our DFT code", "known_error": "In our tests on 61 crystals, our DFT code and VASP agreed within 0.05 eV on a centre and 1 point on a share nine times in ten, but another choice of orbitals often changes a share by 10 to 60% of itself, and typically moves a centre by 0.1 eV, or by 0.3 for an early metal's d and 0.7 for a metal's p."}, "notes": ["Our DFT code projects the states on free atoms' orbitals, made orthogonal by Löwdin's method, and our own script averages over energy, so counts and shares are approximate.", "A shell's centre is the mean energy of the middle 80% of its filled states, over all its element's atoms, and its marks are the means around their 10% and 90% points. Its count includes its share of the bonds, so a formally empty shell has one too.", "Energies are from the Fermi level, and states are counted down to −17 eV. A shell may have gaps between its marks, so its centre is a mean and needn't be a level. Weight in a distant band can pull a mark far out, and the centre too.", "Densities of states are of both spins, and are converged to about 5%, except beside narrow peaks and in dips. Those at the Fermi level are averaged over about 0.1 eV, so beside a steep edge they take in its tail.", "The rest of the states lies in shells that aren't named, such as most elements' outer s, or in no orbital, as between the atoms. Most metals' empty p shells aren't projected on, so their neighbours' counts and shares take in part of that weight."], "values": {"filled_shells": {"Zr 4d": {"electrons_per_atom": 2.8, "centre_eV": null, "lower_mark_eV": null, "upper_mark_eV": -1.7}, "Nb 4d": {"electrons_per_atom": 3.8, "centre_eV": null, "lower_mark_eV": null, "upper_mark_eV": -1.4}, "C 2p": {"electrons_per_atom": 3.3, "centre_eV": -3.2, "lower_mark_eV": -4.9, "upper_mark_eV": -1.4}}, "states_at_the_fermi_level_per_eV_per_atom": 0.25, "mean_states_per_eV_per_atom_in_ranges_from_the_fermi_level": {"−1.5 to 0 eV": 0.2, "−0.3 to 0 eV": 0.23, "0 to 0.3 eV": 0.26, "0 to 1.5 eV": 0.28}, "shares_at_the_fermi_level_percent": {"C 2p": 36, "Nb 4d": 33, "Zr 4d": 27, "the rest": 4}, "states_at_the_fermi_level_per_eV_per_atom_of_its_element": {"Zr 4d": 0.18, "Nb 4d": 0.67, "C 2p": 0.18}}, "structure": {"cell": {"a": 3.286, "c": 32.248}, "sites": [["Zr", "3a", 0, 0, 0], ["Zr", "6c", 0, 0, 0.2487], ["Nb", "3b", 0, 0, 0.5], ["C", "6c", 0, 0, 0.1277], ["C", "6c", 0, 0, 0.3759]], "relaxed_in": "r²SCAN", "starting_structure": "a calculated one from the Materials Project"}, "ground_state": {"method": "r²SCAN", "program": "our DFT code", "energy_above_hull_meV_per_atom": 7, "magnetic_order": "none"}, "notes_on_the_results": {"notes": ["Part of Zr 4d lies far down, among the s bands, which pull its lower mark down to −9.7 eV, and can pull its centre too, which comes out at −3.66 eV, so neither is given as a value.", "Part of Nb 4d lies far down, among the s bands, which pull its lower mark down to −9.6 eV, and can pull its centre too, which comes out at −4.17 eV, so neither is given as a value.", "Within 1.5 eV of the Fermi level the density of states, per eV and atom and averaged over about 0.1 eV, is highest (0.35) at the upper end of that range. Within 1.5 eV of the Fermi level it is lowest (0.13) at −0.75 eV."]}, "run_times": {"this_property": ["Our DFT code, r²SCAN single point with density of states (8 atoms, 12×12×12 k-mesh, 23×23×23 k-mesh for the density of states): 2.0 min on 4 vCPUs (Intel Xeon Platinum 8488C)."]}}